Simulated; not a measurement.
{"formula": "Ca4SiN", "space_group": "Cmcm", "property": "relaxed structure and formation energy", "method": {"name": "r²SCAN+rVV10", "program": "dft", "known_error": "On layered crystals in our tests, it missed measured formation enthalpies by 0.08 eV per atom and volumes by 1.9% on average. Its competing phases and elements may have used any of our builds. Put on one zero, their energies agreed within 0.13 meV per atom in nine of ten, but about one magnetic run in fifty ended in another state."}, "notes": ["A label such as Ca1 counts that element's sites, in the structure's order.", "The formation energy is relative to fcc Ca, diamond Si and N₂ molecules.", "Our list of phases has no other structure of this formula, so none was compared.", "Its gap is called direct or indirect in the zone of the magnetic cell, which is twice as large as the crystal's primitive cell and folds its bands.", "r²SCAN+rVV10 can choose the wrong magnetic order, or give one to a crystal that really has none."], "structure": {"cell": {"a": 4.759, "b": 18.548, "c": 6.766}, "sites": [["Ca", "4a", 0, 0, 0], ["Ca", "4c", 0, 0.4161, 0.25], ["Ca", "8f", 0, 0.1735, 0.0069], ["Si", "4c", 0, 0.5967, 0.25], ["N", "4c", 0, 0.9063, 0.25]], "relaxed_in": "r²SCAN+rVV10", "before_relaxation": {"source": "a calculated one from the Alexandria database", "space_group": "Cmcm", "cell": {"a": 4.781, "b": 18.811, "c": 6.818}, "sites": [["Ca", "4a", 0, 0, 0], ["Ca", "4c", 0, 0.4163, 0.25], ["Ca", "8f", 0, 0.1726, 0.007], ["Si", "4c", 0, 0.5958, 0.25], ["N", "4c", 0, 0.9062, 0.25]]}}, "values": {"formation_energy_eV_per_atom": -0.697, "energy_above_hull_meV_per_atom": 46, "cohesive_energy_eV_per_atom": 3.78, "band_gap_eV": 0.42, "gap_is_direct": false, "least_direct_gap_eV": 0.48, "density_g_per_cm3": 2.25, "volume_Å3_per_atom": 24.88, "magnetic_order": "antiferromagnetic", "kind_of_order_is_decided_in_this_method": true, "net_moment_μB_per_formula_unit": 0.0, "dimensions_of_bonding": 2, "is_polar": false, "nearest_neighbours_Å": {"Ca–N": 2.28, "Ca–Si": 3.22}, "neighbours": {"Ca1": "2 N at 2.43 Å (180° apart), 8 Ca (2 at 3.22, 4 at 3.31 and 2 at 3.38 Å) and 4 Si at 3.43 Å", "Ca2": "2 N at 2.39 Å (171° apart), 8 Ca (4 at 3.31 and 4 at 3.38 Å) and 3 Si (1 at 3.35 and 2 at 3.39 Å)", "Ca3": "1 N at 2.28 Å, 4 Ca (1 at 3.22, 1 at 3.29 and 2 at 3.38 Å) and 2 Si at 3.22 Å", "Si": "11 Ca at 3.22 to 3.43 Å", "N": "6 Ca (2 at 2.28, 2 at 2.39 and 2 at 2.43 Å) [NCa₆ octahedron, angles 86 to 99°]"}, "lowest_mixture_of_other_formulas": [{"formula": "Ca2N", "space_group": "R-3m", "share_of_atoms": 0.5, "formation_energy_eV_per_atom": -0.931, "structure_is_from": "the Materials Project"}, {"formula": "Ca2Si", "space_group": "Pnma", "share_of_atoms": 0.5, "formation_energy_eV_per_atom": -0.555, "structure_is_from": "the Materials Project"}], "energy_above_that_mixture_meV_per_atom": 46}, "notes_on_the_results": {"notes": ["DFT reaches this structure both by itself and after a learned potential has taken the relaxation's first steps. No distortion of lower symmetry was looked for, except any that an order of spins or orbitals brings, so the crystal may be unstable against one.", "The hull is built from a list of measured and predicted phases of these elements, in the same method. Most of those were relaxed by a learned potential and then loosely by DFT, which in a few left the potential's cell as it was. Unlike the crystal, the competing phases and elements weren't searched for opposed orders of spins that no one atom holds, which could lower some of them.", "The strongest bonds, judged by their lengths, form layers, and the shortest contact between those is Ca–Ca at 3.71 Å.", "Each spin is spread over several atoms or lies between them. The spin density's absolute value adds up to 0.94 μB per formula unit, and the moments within atomic spheres, without their signs, to 0.18. The state that counts as parallel spins has a net moment of 0.99 μB per formula unit.", "In a separate calculation of its elastic constants at 0 K, a strain lowered the structure's energy, so it came out mechanically unstable. These values are for it undistorted. That separate calculation had parallel spins, on the nearly identical structure to which they relax."]}, "run_times": {"relaxation_and_ground_state": ["The learned potential PET-MAD, first guess at the structure, which DFT may not use (12 atoms): 14 s on 4 vCPUs (AMD EPYC).", "r²SCAN+rVV10 single point, 3 runs (12 atoms): from 12 s (36 k-points, spin-polarised) to 13 s (144 k-points, light settings) on 4 vCPUs (AMD EPYC), summing to 38 s.", "r²SCAN+rVV10 single point, 8 runs (spin-polarised): from 10 s (12 atoms, 144 k-points, light settings) to 18 s (24 atoms, 72 k-points, light settings) on 16 vCPUs (AMD EPYC), summing to 1.9 min.", "r²SCAN+rVV10 relaxation, 5 runs (12 atoms): from 9 s (48 k-points, spin-polarised, 3 steps) to 31 s (120 k-points, spin-polarised, 7 steps) on 16 vCPUs (AMD EPYC), summing to 98 s.", "r²SCAN+rVV10 single point, 19 runs (spin-polarised): from 21 s (24 atoms, 24 k-points, light settings) to 4.1 min (24 atoms, 200 k-points) on 4 vCPUs (Intel Xeon), summing to 21 min.", "r²SCAN+rVV10 single point, 2 runs (24 atoms, 432 k-points, spin-polarised): 38 to 57 s each on 16 vCPUs (Intel Xeon).", "r²SCAN+rVV10 single point with band energies, 3 runs (24 atoms, 200 k-points, spin-polarised): from 46 s (bands at 32 k-points) to 54 s (bands at 53 k-points) on 16 vCPUs (Intel Xeon), summing to 2.5 min.", "Together these used 3.5 vCPU-hours."]}}